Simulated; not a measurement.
{"formula": "Ba2Ag2Se3", "space_group": "C2/m", "property": "relaxed structure and formation energy", "method": {"name": "r²SCAN+rVV10", "program": "dft", "known_error": "On compounds with a large volume per atom in our tests, it missed measured formation enthalpies by 0.06 eV per atom and volumes by 1.7% on average. Its competing phases and elements may have used any of our builds. Put on one zero, their energies agreed within 0.13 meV per atom in nine of ten, but about one magnetic run in fifty ended in another state."}, "notes": ["A learned potential took the relaxation's first steps, and DFT finished it. No distortion of lower symmetry was looked for, except any that an order of spins or orbitals brings, so the crystal may be unstable against one.", "The hull is built from a list of measured and predicted phases of these elements, in the same method. Most of those were relaxed by a learned potential and then loosely by DFT, which in a few left the potential's cell as it was.", "In our tests the cohesive energies of 22 transition metals missed by 0.4 eV per atom on average, and a compound carries its elements' errors in proportion.", "A label such as Ag1 counts that element's sites, in the structure's order.", "The formation energy is relative to fcc Ag, bcc Ba and trigonal Se.", "Our list of phases has no other structure of this formula, so none was compared.", "r²SCAN+rVV10 puts Cu's and Ag's filled d levels too high, so such a compound's gap is typically 0.6 to 1.1 eV too narrow, and can close."], "structure": {"cell": {"a": 16.231, "b": 4.383, "c": 12.949, "beta": 121.57}, "sites": [["Ag", "4i", 0.0391, 0, 0.3316], ["Ag", "4i", 0.4132, 0, 0.3312], ["Ba", "4i", 0.2637, 0, 0.6593], ["Ba", "4i", 0.4007, 0, 0.0452], ["Se", "4i", 0.0861, 0, 0.1593], ["Se", "4i", 0.1644, 0, 0.8208], ["Se", "4i", 0.387, 0, 0.5233]], "relaxed_in": "r²SCAN+rVV10", "before_relaxation": {"source": "a calculated one from the Alexandria database", "space_group": "C2/m", "cell": {"a": 16.506, "b": 4.453, "c": 13.17, "beta": 121.98}, "sites": [["Ag", "4i", 0.0426, 0, 0.3324], ["Ag", "4i", 0.4129, 0, 0.3315], ["Ba", "4i", 0.2644, 0, 0.6599], ["Ba", "4i", 0.4011, 0, 0.0482], ["Se", "4i", 0.0847, 0, 0.1586], ["Se", "4i", 0.1638, 0, 0.819], ["Se", "4i", 0.3871, 0, 0.5235]]}}, "values": {"formation_energy_eV_per_atom": -1.408, "energy_above_hull_meV_per_atom": 24, "cohesive_energy_eV_per_atom": 4.11, "band_gap_eV": 1.55, "gap_is_direct": true, "least_direct_gap_eV": 1.55, "density_g_per_cm3": 6.15, "volume_Å3_per_atom": 28.03, "magnetic_order": "none", "dimensions_of_bonding": 3, "is_polar": false, "nearest_neighbours_Å": {"Ag–Se": 2.71, "Ba–Se": 3.2}, "neighbours": {"Ag1 and Ag2": "4 Se at 2.71 to 2.82 Å and 2 Ag at 3.00 Å [AgSe₄ tetrahedron, angles 94 to 115°]", "Ba1": "6 Se at 3.20 to 3.29 Å [BaSe₆ octahedron, angles 86 to 94°]", "Ba2": "7 Se at 3.29 to 3.53 Å", "Se1": "1 Ag at 2.71 Å and 6 Ba (2 at 3.20, 2 at 3.37 and 2 at 3.53 Å)", "Se2": "3 Ag (2 at 2.77 and 1 at 2.82 Å) and 4 Ba (1 at 3.24, 2 at 3.29 and 1 at 3.39 Å)", "Se3": "4 Ag (2 at 2.72, 1 at 2.73 and 1 at 2.77 Å) and 3 Ba (2 at 3.21 and 1 at 3.29 Å)"}, "shortest_distances_of_other_pairs_Å": {"Ag–Ba": 3.6, "Ba–Ba": 3.96}, "lowest_mixture_of_other_formulas": [{"formula": "BaAg2Se2", "space_group": "Pnma", "share_of_atoms": 0.714, "formation_energy_eV_per_atom": -1.047, "structure_is_by_analogy": true}, {"formula": "BaSe", "space_group": "Fm-3m", "share_of_atoms": 0.286, "formation_energy_eV_per_atom": -2.395, "structure_is_from": "the Materials Project"}], "energy_above_that_mixture_meV_per_atom": 24}, "notes_on_the_results": {"notes": ["Through its 4 Se, Ag1 shares edges with 2 Ag and 5 Ba, and corners with 4 Ag (Ag–Se–Ag 107 to 114°) and 6 Ba. Through its 4 Se, Ag2 shares edges with 3 Ag and 3 Ba, and corners with 4 Ag (Ag–Se–Ag 105 to 114°) and 8 Ba. Through its 6 Se, Ba1 shares a face with 1 Ba, edges with 5 Ag and 5 Ba, and corners with 7 Ag and 6 Ba (Ba–Se–Ba 131 to 158°). Through its 7 Se, Ba2 shares faces with 4 Ba, edges with 3 Ag and 5 Ba, and corners with 7 Ag and 6 Ba.", "The relaxed crystal is itself among the listed phases, one from Alexandria.", "No moments survive from a start with parallel spins.", "The band gap is direct, at Γ."]}, "run_times": {"relaxation_and_ground_state": ["The learned potential PET-MAD, first guess at the structure, which DFT may not use (14 atoms): 11 s on 4 vCPUs (Intel Xeon).", "r²SCAN+rVV10 single point (14 atoms, 30 k-points, spin-polarised): 33 s on 4 vCPUs (AMD EPYC).", "r²SCAN+rVV10 single point (14 atoms, 108 k-points): 16 s on 16 vCPUs (AMD EPYC).", "r²SCAN+rVV10 relaxation (14 atoms, 30 k-points, 5 steps): 16 s on 16 vCPUs (AMD EPYC).", "r²SCAN+rVV10 single point with band energies (14 atoms, 36 k-points, bands at 63 k-points): 14 s on 16 vCPUs (AMD EPYC).", "r²SCAN+rVV10 single point with band energies (14 atoms, 36 k-points, bands at 5 k-points): 14 s on 4 vCPUs (AMD EPYC).", "Together these used 16 vCPU-minutes."]}}